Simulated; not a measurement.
{"formula": "Sr3Si2As4", "space_group": "C2/c", "property": "vacancy", "of": {"defect": "Si vacancy", "charge": 0}, "method": {"name": "r²SCAN+rVV10 supercell, relaxed in a fixed cell", "program": "dft", "known_error": "In 25 pure metals the vacancy's energy was 0.3 eV from the measured one on average and up to 1.1 eV off, and five vacancies other than O's in compounds with a gap were 0.2 to 1.1 eV too low; no alloy or metallic compound was checked, and of magnetic compounds only two oxides, whose O vacancies were 0.3 and 0.9 eV too high."}, "notes": ["It is in a supercell of 72 atoms that repeats every 12.5 Å.", "In the compound the chemical potential of Si is at most its element's, and wherever it is lower, the vacancy costs less by as much.", "Only the neutral defect was calculated, though in a crystal with a gap a charged one may cost less.", "The remaining notes are on the crystal's structure and ground state.", "The gap in r²SCAN+rVV10 is typically 20 to 30% too narrow, by our tests."], "caution": "Some of these results are doubtful; see the notes after them.", "values": {"formation_energy_with_its_atom_put_in_its_element_eV": 2.42, "element_as": "Si (space group Fd-3m)", "change_of_net_moment_muB": 0.0}, "structure": {"cell": {"a": 9.197, "b": 16.824, "c": 7.373, "beta": 122.49}, "sites": [["Sr", "4e", 0, 0.0582, 0.25], ["Sr", "4e", 0, 0.5655, 0.25], ["Sr", "4e", 0, 0.8136, 0.25], ["Si", "8f", 0.1514, 0.3209, 0.3441], ["As", "8f", 0.245, 0.4334, 0.2523], ["As", "8f", 0.2467, 0.1968, 0.2816]], "relaxed_in": "r²SCAN+rVV10", "starting_structure": "a measured one from the Crystallography Open Database"}, "ground_state": {"method": "r²SCAN+rVV10", "program": "dft", "energy_above_hull_meV_per_atom": 0, "magnetic_order": "none"}, "notes_on_the_results": {"notes": ["With no atom moved, it would take 4.19 eV in a run without spin, and perhaps far less with spin.", "Relaxing moves the nearest atoms: 3 As by between 1.39 Å inwards and 0.41 Å outwards; 1 Si by 0.14 Å inwards. The distances that shorten by 0.4 Å or more, to under 3.6 Å, are 1 As–As from 3.99 to 2.47 Å and 1 As–Si from 3.82 to 2.43 Å.", "The crystal's gap in r²SCAN+rVV10 is 1.17 eV, and the vacancy leaves no level deep in it, and no free electrons or holes. Its filled levels lie up to about 0.3 eV above the valence band.", "A learned potential (PET-OMat) gave DFT its first guess. It also pushed the atoms around this vacancy to look for other minima, and the lowest that it reached in that way led DFT to a higher form. Five further starting structures for DFT had a new bond between two of the vacancy's anions, or one anion moved into the empty site. Those gave no clearly lower form. Also relaxed: the same site from a pushed guess, 0.23 eV higher (its largest move is As's 2.21 Å, its shortest new contact is As–Si at 2.41 Å and its highest filled level lies about 0.4 eV above the valence band); the same site from a starting structure with bonded anions, 0.31 eV higher (its largest move is As's 1.41 Å and its shortest new contact is As–Si at 2.46 Å); the same site from the undistorted crystal, 1.13 eV higher (its largest move is Si's 0.40 Å)."]}, "run_times": {"this_property": ["The learned potential PET-OMat, relaxations of a supercell with a vacancy (71 atoms, 1 defect position): 88 s on 16 vCPUs (AMD EPYC).", "r²SCAN+rVV10 relaxation in a fixed cell, 10 runs (4 k-points): from 36 s (71 atoms, 4 steps) to 1.7 min (71 atoms, 17 steps) on 16 vCPUs (AMD EPYC), summing to 10 min.", "r²SCAN+rVV10 single point, 21 runs: from 10 s (18 atoms, 48 k-points) to 81 s (71 atoms, 4 k-points, spin-polarised) on 16 vCPUs (AMD EPYC), summing to 16 min.", "r²SCAN+rVV10 single point (18 atoms, 16 k-points): 16 s on 4 vCPUs (AMD EPYC).", "Together these used 7.4 vCPU-hours.", "Its runs, timed or not, include those on the perfect crystal, but not any shared ones behind its element's energy."]}}